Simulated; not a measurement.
{"title": "A matched pair for the selective deposition of Ru: Ru(PhEt)(Et-chd), with EtOH as the inhibitor, on TiN(100) and on Si₃N₄", "precursor": "Ru(PhEt)(Et-chd) [(1-ethyl-1,4-cyclohexadiene)(ethylbenzene)ruthenium]", "inhibitor": "EtOH [ethanol]", "co-reactant": "H₂ [hydrogen]", "series": ["Selective deposition: each precursor, after EtOH [ethanol], on two surfaces. The first is bare TiN(100), and the second is amorphous Si₃N₄ with 4.3 NH₂ and 4.3 NH per nm²", "Selective deposition: Ru(PhEt)(Et-chd) [(1-ethyl-1,4-cyclohexadiene)(ethylbenzene)ruthenium], after each inhibitor, on two surfaces. The first is bare TiN(100), and the second is amorphous Si₃N₄ with 4.3 NH₂ and 4.3 NH per nm²"], "method": "Plane-wave PAW DFT, on periodic slabs. Learned potentials quenched any glass and proposed the poses and paths, and r²SCAN+rVV10 refined the lowest, so it gives the structures, bond lengths and charges. The other functionals' energies are single points on those structures, with hybrids only where the slab has a gap. A lower pose or path may exist, and only a few sorts of first reaction were searched. On a layer those were up to three sorts at what is left of the surface, and one attack on the inhibitor.", "known_errors": "Such calculations failed our test of whether they predict a measured selectivity. A kinetic rule, which we fixed beforehand, turned their energies into a call of growth on one surface, on the other, or with no selectivity. It was right for 22 of 50 published cases (44%), where always saying “no selectivity” is right for 25. Of the 25 selective cases it got 6 and had 3 backwards, and it called 9 of the other 25 selective. Where all the functionals agreed it was right for 19 of 38. On 24 further cases it got 11, as does that same guess. This tests the slabs, the energies and that rule together, and says nothing of any one energy's accuracy. The simpler comparisons of rates that are given here weren't tested themselves, and neither they nor the methods' agreement should be read as a forecast of whether or where a film grows. Each surface is one small, ideal patch, which is taken to stay as it is. A rate is that of the most reactive site that was found, however scarce, so a face with few such sites can seem as reactive as one with many. Steps, grain boundaries, dirt, later reactions, the precursor's decomposition in the gas and the growth of nuclei are left out, so a ratio of first steps' rates isn't a film's selectivity. This method's transition states missed our check against measurements: r²SCAN+rVV10 put 18 of 19, mostly of small molecules on silicon and metals, lower against the gas than experiments do, and was off by 0.38 eV on average (76% of their mean size, or 3.7 decades in a rate at 250 °C), and rev-vdW-DF2 by 0.30 eV (59%). A second check judged r²SCAN+rVV10's mean errors by pass marks that we fixed beforehand. Its measurements are mostly of small molecules, and its desorptions mostly of weakly bound ones, near 200 K. The 55 free-energy barriers to desorption from metals were 22% off, mostly too high, which passes, but is no better than guessing one value for all (rev-vdW-DF2 was 30% off, mostly too low, and misses). Without Au and Ag r²SCAN+rVV10's error is 32%, which would miss. The 31 on bare oxides and graphite were 18% off, which passes (rev-vdW-DF2 was 29% off, and misses). The 20 prefactors of desorption were 1.5 decades off, mostly too high, which only just passes, but is no better than guessing one value for all. The 16 free-energy barriers to a first reaction on metals were 26% off, mostly too low, which misses (rev-vdW-DF2 was 26% off, mostly too low, and misses). The 14 free-energy barriers to a layer's decomposition on metals were 51% off, mostly too high, which misses, and is no better than guessing one value for all (rev-vdW-DF2 was 50% off, and misses). The worst was four times too high, in a perfect layer that left its fragments no free site, and 3 more layers gave no value. The 10 chances that a precursor reacts at a collision were 4.2 decades off, too high in 8, which misses, and is no better than guessing one value for all (rev-vdW-DF2 was 4.0 decades off, too high in 8, and misses). About half of those references are our estimates from the dose that saturates a face, whereas the calculation is for its best site. The 12 chances that H₂ or CH₄ reacts at a collision with a metal were 1.6 decades off, too high in 12, which passes (rev-vdW-DF2 was 1.0 decades off, too high in 10, and passes). The 43 full layers' densities were 27% off, which misses. On metals the outcome was right for 42 of 43 molecules that react on heating, and 18 of 27 that leave whole, which misses. Another 5 of its slowest cases hadn't ended. No rate was checked for a precursor of Mo, Ru or Hf, on a native oxide, or for any precursor on a layer. The Si₃N₄ slab isn't in its lowest form. The values here count from the slab as it was prepared, unless they say otherwise.", "definitions": "Energies are electronic ones, in eV, with no zero-point term. A binding energy, a top and a reaction energy count from the surface and the molecule apart, and are negative where they lie lower. A reaction's top is its highest saddle, or what stands in for one, and its products may lie higher still. Its barrier is that top above the whole molecule's bound state, as it's given. No barrier was searched between that state and the gas or a path's start, so the desorption barrier is taken as the binding's size. A reaction's values are those of the site where its path was followed, and its product may lie lower at another. A table of the fastest reaction's rates takes each method's own fastest at each temperature. But on a layer each reaction's way in from the gas was followed too, and gives the top where it's the harder step. A layer's loss counts from the intact layer, with any co-reactant apart. It's that of one of the better-held molecules, so a weaker one may go sooner, and the last ones later. A method that has no value for it is given r²SCAN+rVV10's in the fates. Those and the uptakes are a freshly dosed layer's, before any co-reactant. A star marks what is bound to the surface, and ·H a molecule or ligand that has taken up a hydrogen.", "rates": {"about": "Rates are by transition-state theory, from each named method's energies on r²SCAN+rVV10's structures, with a value for each temperature. The spread is the range of the methods' logarithms. rev-vdW-DF2 and optB88-vdW are close kin, so their agreement shows little. Gases are ideal, with their translation, rigid rotation, symmetry number and spin. Calculated vibrations are r²SCAN+rVV10's harmonic ones, of the whole molecule and of the surface's light atoms that it engages. A small imaginary one counts as real, and any under 50 cm⁻¹ is raised to that. Estimated vibrations come from a rule of ours, which turns a gas's rigid motions into soft vibrations and is fitted to calculated ones, so their prefactors are only typical ones. On 919 calculated states, most of them outside that fit, it misses the free energy's thermal part by 12% on average (about 13-fold in a rate at 280 °C), and by far more with bulky ligands, so it's shifted to match a like calculated state where there is one. For a bulky precursor that is bonded or reacting on an insulator's layer, that shift instead comes from fits of ours to how tightly its structure is held, made on about 4,000 calculated states. With each face left out in turn, they miss those states' thermal part by 5% on average (about threefold in a rate at 250 °C). They're less sure in the most crowded states, and at a top that is no saddle. On a conductor's layer the same fits are used, and are less sure, since they were made on insulators. They're corrected there by half of their mean miss on the clean face, for that precursor or else for others. Every site is taken to cover 0.2 nm², to match the calculated one, to ignore its neighbours and to trap each molecule that strikes it while it's empty. Desorption follows from that by detailed balance. “At once” marks a constant over kT/h, about 10¹³ s⁻¹, where this theory fails and no spread is given. A reaction's rate is how fast an unreacted site is converted for good, if that were its only reaction. A product can fall back until its by-product leaves, or until a further step uses it up, which is assumed to take a second. Only the time that a site spends unreacted is counted, so a rate can exceed that step's. A layer's group that leaves as a molecule counts as lost only once it's in the gas. An H atom that splits off an arriving molecule on a metal is assumed not to return. The rate includes the wait for a molecule, so it can't exceed the collisions, and methods that all reach that limit may still differ on the barrier. Tunnelling, other conformers and a weakly bound molecule's free gliding are left out, so the spread isn't the whole error. These are single steps on an ideal face, and not rates of growth.", "celsius": [150, 250, 350], "pressures_Pa": {"precursor": 10, "inhibitor": 100, "co-reactant": 100}}, "surfaces": {"TiN(100)": {"is": "bare TiN(100)", "work_function_eV": {"r²SCAN+rVV10": 2.79}}, "Si₃N₄": {"is": "amorphous Si₃N₄ with 4.3 NH₂ and 4.3 NH per nm²", "note": "This is one patch of 1.2 nm² of one glass, whose sites differ from each other and from other patches'. Its top has tetrahedra that share an edge, which may be unusually reactive.", "slab's_band_edges_from_the_vacuum_eV": {"r²SCAN+rVV10": {"highest_filled": -4.53, "lowest_empty": -0.76}, "HSE06-D3(BJ)": {"highest_filled": -5.15, "lowest_empty": -0.75}}}}, "precursor_on_the_clean_surfaces": {"TiN(100)": {"cell": "1.16 nm², 104 atoms before the gas, 3×3 k-points and 510 eV", "doubts": ["Some of these results are doubtful; see the notes after them."], "whole_molecule": {"held_by": "no bond or hydrogen bond, going by distances", "shortest_distances_Å": {"its H to the face's Ti": 2.38}, "its_most_stretched_bond": "Ru–C, by 4%", "bader_charge_of_the_bound_molecule_e": -0.11, "binding_energy_eV": {"r²SCAN+rVV10": -1.24, "rev-vdW-DF2": -1.01, "optB88-vdW": -1.31, "spread": "0.30 eV (24%)"}, "vibrations": "calculated", "desorption": {"log10_rate_constant_per_second": {"r²SCAN+rVV10": [4.2, 6.9, 8.7], "rev-vdW-DF2": [7.0, 9.2, 10.6], "optB88-vdW": [3.4, 6.2, 8.1], "spread": [3.6, 3.0, 2.5]}}}, "fastest_reaction_by_r²SCAN+rVV10_at_250_C": {"equation": "Ru(PhEt)(Et-chd) → Ru(PhEt)* + Et-chd*", "doubts": ["Some of these results are doubtful; see the notes after them."], "sort": "scission of its Ru–Et-chd bond", "lengths_at_its_top_Å": {"Ru–C, parting": 2.12}, "bader_charge_of_the_gas's_atoms_at_its_end_e": -0.46, "vibrations": "calculated", "log10_prefactor_per_second_at_250_C": 13.0, "notes_on_the_results": {"doubts": ["Another proposed path, which might be lower, came to nothing in DFT.", "Its saddle is very loose, or another motion's.", "On its path the molecule comes near its periodic image, so the values include that contact.", "Its reaction energy is that of a lower form of the product, to which no way was calculated."]}}, "other_reactions": [{"equation": "Ru(PhEt)(Et-chd) → Ru(Et-chd)* + PhEt*", "notes_on_the_results": {"doubts": ["No path was found."]}}], "notes_on_the_results": {"doubts": ["The bound molecule comes within 2.4 Å of its periodic image, so its energy includes that contact.", "The lowest pose, at -1.90 eV in r²SCAN+rVV10, has one of the molecule's own bonds open. It isn't taken as the bound molecule, as a reaction's path opens such a bond on its way. That can be easy, and a molecule that settles in that pose is held more firmly, and may face higher barriers, than is given.", "No result was reached for scission of its Ru–PhEt bond, which might be fast."]}}, "Si₃N₄": {"cell": "1.16 nm², 105 atoms before the gas, 1×1 k-points and 510 eV", "doubts": ["Some of these results are doubtful; see the notes after them."], "whole_molecule": {"held_by": "no bond or hydrogen bond, going by distances", "shortest_distances_Å": {"its H to the face's Si": 2.91}, "bader_charge_of_the_bound_molecule_e": -0.02, "binding_energy_eV": {"r²SCAN+rVV10": -1.01, "rev-vdW-DF2": -0.88, "optB88-vdW": -1.17, "HSE06-D3(BJ)": -1.16, "ωB97M-V": -1.13, "spread": "0.29 eV (29%)"}, "vibrations": "calculated", "desorption": {"log10_rate_constant_per_second": {"r²SCAN+rVV10": [7.4, 9.5, 10.8], "rev-vdW-DF2": [8.9, 10.7, 11.9], "optB88-vdW": [7.9, 9.5], "HSE06-D3(BJ)": [5.7, 8.1, 9.7], "ωB97M-V": [8.3, 9.9]}}}, "fastest_reaction_by_r²SCAN+rVV10_at_250_C": {"equation": "Ru(PhEt)(Et-chd) → Ru(PhEt)* + Et-chd", "doubts": ["Its top is the highest structure on the lowest way through all that DFT's search calculated, and may be no true saddle.", "Some of these results are doubtful; see the notes after them."], "sort": "loss of its Et-chd to the gas", "lengths_at_its_top_Å": {"Ru–C, parting": 4.72, "Ru–N, forming": 2.32}, "desorption_barrier_of_the_by_product_eV": {"rev-vdW-DF2": 0.47, "optB88-vdW": 0.73, "HSE06-D3(BJ)": 0.61}, "vibrations": "calculated", "log10_prefactor_per_second_at_250_C": 15.1, "notes_on_the_results": {"doubts": ["An approximate top stands in for its transition state, so its rate is rough.", "The total spin changes on its way, and that crossing wasn't calculated."]}}, "other_reactions": [{"equation": "N–H* + Ru(PhEt)(Et-chd) → N–Ru(PhEt)(Et-chd·H)*", "doubts": ["Some of these results are doubtful; see the notes after them."], "notes_on_the_results": {"doubts": ["At 250 °C its product mostly falls back.", "Its path passes through a reacted state 0.4 eV below its product in r²SCAN+rVV10, in which the new bonds aren't yet those of the equation. The reaction may stop there, and that earlier step has no rate of its own here."]}}, {"equation": "N–H* + Ru(PhEt)(Et-chd) → N–Ru(Et-chd)(PhEt·H)*", "doubts": ["Some of these results are doubtful; see the notes after them."], "notes_on_the_results": {"doubts": ["At 250 °C its product mostly falls back.", "On its path the molecule comes near its periodic image, so the values include that contact."]}}], "notes_on_the_results": {"doubts": ["The bound molecule comes within 2.9 Å of its periodic image, so its energy includes that contact."]}}}, "inhibitor_on_the_clean_surfaces": {"TiN(100)": {"cell": "1.16 nm², 104 atoms before the gas, 3×3 k-points and 540 eV", "whole_molecule": {"held_by": "1 bond between its O and the face's Ti and 1 hydrogen bond between its H and the face's N", "shortest_distances_Å": {"its O to the face's Ti": 2.28, "its H to the face's N": 2.18}, "bader_charge_of_the_bound_molecule_e": -0.03, "binding_energy_eV": {"r²SCAN+rVV10": -0.9, "rev-vdW-DF2": -0.77, "optB88-vdW": -0.86, "spread": "0.13 eV (14%)"}, "vibrations": "calculated", "desorption": {"log10_prefactor_per_second_at_250_C": 16.7, "log10_rate_constant_per_second": {"r²SCAN+rVV10": [7.2, 9.0, 10.2], "rev-vdW-DF2": [8.7, 10.2, 11.2], "optB88-vdW": [7.6, 9.4, 10.5], "spread": [1.5, 1.2, 1.0]}}}, "fastest_reaction_by_r²SCAN+rVV10_at_250_C": {"equation": "EtOH → OEt* + H*, by O–H scission, with the H going to the face's N", "doubts": ["Some of these results are doubtful; see the notes after them."], "sort": "scission of its O–H bond at the face's N", "lengths_at_its_top_Å": {"O–H, parting": 1.27, "H–N, forming": 1.26}, "bader_charge_of_the_gas's_atoms_at_its_end_e": -0.27, "vibrations": "calculated", "log10_prefactor_per_second_at_250_C": 12.6, "notes_on_the_results": {"doubts": ["By r²SCAN+rVV10 at 250 °C its H could return within a second, so its rate holds only if that H is carried off."]}}, "other_reactions": [{"equation": "EtOH → C₂H₅O* + H*, by C–H scission, with the H going to the face's N", "notes_on_the_results": {"doubts": ["At 250 °C its product mostly falls back."]}}, {"equation": "EtOH → C₂H₅O* + H*, by C–H scission, on the face's metal atoms"}]}, "Si₃N₄": {"cell": "1.16 nm², 105 atoms before the gas, 1×1 k-points and 540 eV", "whole_molecule": {"held_by": "1 hydrogen bond between its H and the face's N and 2 hydrogen bonds between its O and the face's H", "shortest_distances_Å": {"its H to the face's N": 1.91, "its O to the face's H": 2.01}, "bader_charge_of_the_bound_molecule_e": -0.04, "binding_energy_eV": {"r²SCAN+rVV10": -0.88, "rev-vdW-DF2": -0.81, "optB88-vdW": -0.9, "HSE06-D3(BJ)": -0.88, "ωB97M-V": -0.84, "spread": "0.09 eV (10%)"}, "vibrations": "calculated", "desorption": {"log10_prefactor_per_second_at_250_C": 16.6, "log10_rate_constant_per_second": {"r²SCAN+rVV10": [7.3, 9.1, 10.3], "rev-vdW-DF2": [8.1, 9.7, 10.8], "optB88-vdW": [7.1, 8.9, 10.1], "HSE06-D3(BJ)": [7.4, 9.1, 10.3], "ωB97M-V": [7.8, 9.5, 10.6], "spread": [1.0, 0.8, 0.7]}}}, "fastest_reaction_by_r²SCAN+rVV10_at_250_C": {"equation": "EtOH → OEt* + H*, by O–H scission, opening one of the face's Si–N bonds", "doubts": ["Some of these results are doubtful; see the notes after them."], "sort": "scission of its O–H bond", "lengths_at_its_top_Å": {"O–H, parting": 1.87, "N–Si, parting": 1.9, "H–N, forming": 1.02, "O–Si, forming": 2.41}, "bader_charge_of_the_gas's_atoms_at_its_end_e": -0.49, "vibrations": "calculated", "log10_prefactor_per_second_at_250_C": 11.8, "notes_on_the_results": {"doubts": ["Its reaction energy is that of a lower form of the product, to which no way was calculated."]}}, "other_reactions": [{"equation": "NH₂* + EtOH → OEt* + NH₃", "r²SCAN+rVV10": {"reaction_energy_with_the_by_product_in_the_gas_eV": -0.73}}]}}, "inhibitor_layers": {"TiN(100)": {"form": "a layer of C₂H₅O from EtOH, held by O–Ti bonds (EtOH → C₂H₅O* + ½ H₂)", "molecules_in_the_cell": 12, "molecules_per_nm2": 6.7, "bonds_to_the_face": {"O–Ti": {"for_each_molecule": 1.0, "mean_Å": 1.82}}, "share_of_the_face_hidden_from_above": 0.98, "widest_opening_from_above_Å": 0.5, "widest_opening_with_one_missing_Å": 2.6, "energy_of_adding_the_first_eV": {"r²SCAN+rVV10": -1.43, "rev-vdW-DF2": -1.22, "optB88-vdW": -1.38, "spread": "0.21 eV (15%)"}, "loss_by_heat": {"equation": "C₂H₅O* → C₂H₅* + O*", "doubts": ["Some of these results are doubtful; see the notes after them."], "reaction_energy_eV": {"r²SCAN+rVV10": 0.72, "rev-vdW-DF2": 0.97, "optB88-vdW": 0.84, "spread": "0.25 eV (35%)"}, "vibrations": "calculated and estimated", "log10_rate_of_crossing_its_top_per_molecule_per_second": {"r²SCAN+rVV10": [-9.0, -4.7, -1.7], "rev-vdW-DF2": [-9.2, -4.8, -1.8], "optB88-vdW": [-8.1, -3.9, -1.1], "spread": [1.1, 0.9, 0.7]}, "notes_on_the_results": {"doubts": ["By r²SCAN+rVV10 at 250 °C its product mostly falls back, so its rate of crossing is an upper limit on its decomposing by this path.", "In C₂H₅O* → C₂H₅* + O* nothing was followed to the gas. Its products lie where the path ended, which may be far above their lowest places. So the molecule may decompose nearly as fast as it crosses that top."]}}, "loss_by_H₂": {"equation": "C₂H₅O* + H₂ → EtOH + H*", "note": "In r²SCAN+rVV10 its top is crossed far faster than this, and the rate is set by the escape of what leaves.", "reaction_energy_with_the_by_product_adsorbed_eV": {"r²SCAN+rVV10": 0.4, "rev-vdW-DF2": 0.48, "optB88-vdW": 0.53, "spread": "0.13 eV (32%)"}, "reaction_energy_with_the_by_product_in_the_gas_eV": {"r²SCAN+rVV10": 2.13, "rev-vdW-DF2": 2.01, "optB88-vdW": 2.23, "spread": "0.22 eV (10%)"}, "vibrations": "calculated", "log10_rate_per_molecule_per_second": {"rev-vdW-DF2": [-15.9, -11.3, -8.1], "optB88-vdW": [-18.5, -13.4, -9.9]}}}, "Si₃N₄": {"form": "a layer of C₂H₅O and H from EtOH, held by O–Si bonds, in which each molecule has opened one of the face's own bonds (EtOH → C₂H₅O* + H*)", "doubts": ["Some of these results are doubtful; see the notes after them."], "molecules_in_the_cell": 2, "molecules_per_nm2": 1.7, "height_Å": 3.8, "bonds_to_the_face": {"O–Si": {"for_each_molecule": 1.0, "mean_Å": 1.65}}, "share_of_the_face_hidden_from_above": 0.34, "widest_opening_from_above_Å": 6.7, "widest_opening_with_one_missing_Å": 8.9, "face's_protons_left_in_the_cell": {"N–H": 17}, "energy_of_adding_the_first_eV": {"r²SCAN+rVV10": -1.98, "rev-vdW-DF2": -1.71, "optB88-vdW": -1.88, "HSE06-D3(BJ)": -1.9, "ωB97M-V": -1.98, "spread": "0.27 eV (14%)"}, "notes_on_the_results": {"doubts": ["By r²SCAN+rVV10 this form wouldn't be taken up in 100 s at 100 Pa and then stay for a second, between 100 and 300 °C, so the layer may not form.", "The layer that we call full hides 34% of the face, not counting the face's own groups, and has an opening 6.7 Å wide. One more molecule can be added, and only our criterion on its energy stops the layer there."]}}}, "precursor_on_a_full_layer": {"TiN(100)": {"cell": "1.78 nm², with 256 atoms in the slab and its layer, 2×2 k-points and a cutoff of 540 eV", "not_searched": ["The clean face's reaction Ru(PhEt)(Et-chd) → Ru(Et-chd)* + PhEt* wasn't searched here."], "whole_molecule": {"held_by": "no bond or hydrogen bond, going by distances", "shortest_distances_Å": {"its H to an inhibitor's H": 2.2}, "height_of_its_Ru_above_the_undisturbed_layer's_highest_heavy_atom_Å": 4.2, "bader_charge_of_the_bound_molecule_e": 0.0, "binding_energy_eV": {"r²SCAN+rVV10": -0.63, "rev-vdW-DF2": -0.53, "optB88-vdW": -0.81, "spread": "0.28 eV (44%)"}, "vibrations": "estimated", "desorption": {"log10_rate_constant_per_second": {"r²SCAN+rVV10": [12.9, "at once", "at once"], "rev-vdW-DF2": ["at once", "at once", "at once"], "optB88-vdW": [10.8, 12.4, "at once"]}}}}, "Si₃N₄": "It wasn't calculated, since this layer isn't shown to stay at any of these temperatures, by any of the methods."}, "precursor_on_a_layer_with_one_molecule_missing": {"TiN(100)": {"cell": "1.78 nm², with 248 atoms in the slab and its layer, 2×2 k-points and a cutoff of 540 eV", "not_searched": ["The clean face's reaction Ru(PhEt)(Et-chd) → Ru(Et-chd)* + PhEt* wasn't searched here."], "whole_molecule": {"held_by": "no bond or hydrogen bond, going by distances", "shortest_distances_Å": {"its H to an inhibitor's H": 2.11}, "height_of_its_Ru_above_the_undisturbed_layer's_highest_heavy_atom_Å": 2.5, "bader_charge_of_the_bound_molecule_e": 0.02, "binding_energy_eV": {"r²SCAN+rVV10": -0.78, "rev-vdW-DF2": -0.66, "optB88-vdW": -0.97, "spread": "0.31 eV (40%)"}, "vibrations": "estimated", "desorption": {"log10_prefactor_per_second_at_250_C": 19.1, "log10_rate_constant_per_second": {"r²SCAN+rVV10": [11.1, 12.7, "at once"], "rev-vdW-DF2": [12.5, "at once", "at once"], "optB88-vdW": [10.8, 12.1]}}}}, "Si₃N₄": "It wasn't calculated, since this layer isn't shown to stay at any of these temperatures, by any of the methods."}, "comparison": {"about": "These are calculated steps on ideal slabs, and no forecast of whether or where a film grows, even where the methods agree. A rule that we built on such steps called 22 of 50 published cases of selective deposition rightly (44%), where always saying “no selectivity” gets 25. What follows comes from the same states as the rates above. The precursor's uptake is how often an empty site gains it for at least a second. Where the bound molecule stays that long, every collision is assumed to count, less any that a calculated saddle before that state turns back. Otherwise it's the collisions times the chance of its likeliest reaction that leaves its central atom there. It has a range where a product can fall back or carry that atom off, or where the whole molecule, if it ignored its neighbours, would fill most sites but leaves within a second, as the further step that uses that state up takes a second or no time. Where r²SCAN+rVV10 has a by-product leave within that second, its calculated exit is the further step, and gives no range. By our own criterion the inhibitor stays where a lone molecule takes the layer's form within 100 s at 100 Pa, and then can't return to the gas within a second. A form that loses an H to a metal, or an acidic one to a bare metallic nitride's N or a metal's adsorbed O (whose hop to the metal is assumed), stays instead unless it's over 0.2 eV uphill in free energy, with that H adsorbed or gone as H₂ at 0.1 Pa, and always where we lack the H's energy. The layer is then taken to be complete, unless heat removes one of its molecules, or takes one over the top of a scission on a metal (other than a β hydrogen's), within a second, which may only thin it, and the precursor then has no rate. Nor has it where a form that wouldn't last crosses such a top, or loses one of two fragments other than H, sooner than it returns to the gas. Otherwise, where no form stays the surface is taken to be clean, though a few molecules may still break there, and where only another form does, whose layer wasn't calculated, the precursor has no rate. A layer is full by our own cut-off on what a further molecule gains, and a missing molecule's site is as it was before the inhibitor came. Further bonds, cross-links and reactions of a molecule's leftover ligands are left out, and only a few sorts of loss were searched. A form that has given off a by-product is assumed not to return, though on a hydroxylated oxide it might, by taking a neighbouring OH's proton.", "the_inhibitor's_fate": {"TiN(100)": {"r²SCAN+rVV10": ["stays", "stays", "stays"], "rev-vdW-DF2": ["stays", "stays", "stays"], "optB88-vdW": ["stays", "stays", "stays"]}, "Si₃N₄": {"r²SCAN+rVV10": ["doesn't stay by the paths that were found", "doesn't stay by the paths that were found", "doesn't stay by the paths that were found"], "rev-vdW-DF2": ["doesn't stay by the paths that were found", "doesn't stay by the paths that were found", "doesn't stay by the paths that were found"], "optB88-vdW": ["doesn't stay by the paths that were found", "doesn't stay by the paths that were found", "doesn't stay by the paths that were found"], "HSE06-D3(BJ)": ["doesn't stay by the paths that were found", "doesn't stay by the paths that were found", "doesn't stay by the paths that were found"], "ωB97M-V": ["doesn't stay by the paths that were found", "doesn't stay by the paths that were found", "doesn't stay by the paths that were found"]}}, "log10_of_the_precursor's_uptake_on_TiN(100)_over_that_on_Si₃N₄": {"without the inhibitor": {"r²SCAN+rVV10": ["8.6 to 10.9", 7.9, 6.2], "rev-vdW-DF2": ["5.5 to 11.6", "4.7 to 8.9", "4.2 to 7.2"], "optB88-vdW": ["5.9 to 18.2", "5.0 to 8.8", "4.4 to 6.5"], "spread": [7.3, 3.2, 2.0]}}, "at_250_C": {"the inhibitor": "By r²SCAN+rVV10, on TiN(100) the inhibitor stays, and on Si₃N₄ it doesn't stay by the paths that were found. On TiN(100) the layer's form lasts only if the H that it loses is carried off. On Si₃N₄ the inhibitor would react in about 10^3.8 s, so a longer dose or a slightly lower barrier would leave some of it. ", "without the inhibitor": "By r²SCAN+rVV10, on TiN(100) the precursor is taken up by reacting (Ru(PhEt)(Et-chd) → Ru(PhEt)* + Et-chd*), at about 10^-3 s⁻¹. On TiN(100) that reaction may have an easier way than the one that is given, so the rate may be too low. On TiN(100) a reaction whose path wasn't found could be faster. On Si₃N₄ the precursor is taken up by reacting (Ru(PhEt)(Et-chd) → Ru(PhEt)* + Et-chd), at under 10^-10 s⁻¹. On Si₃N₄ the top is approximate, so the rate is rough. On Si₃N₄ that reaction may have an easier way than the one that is given, so the rate may be too low. Its calculated uptake is at least tenfold faster on TiN(100) by all 3 methods. It's under 10^-4 s⁻¹ on both by rev-vdW-DF2."}}, "run_times": {"about": "Measured hours of all the calculations that this pair draws on, most of which other records share. A card is a GPU.", "programs": ["dft", "dft", "PET-MAD-S 1.6.0", "dft-python", "simple-dftd3 1.7"], "r²SCAN+rVV10": {"core_hours": 2643.17, "card_hours": 2.1}, "rev-vdW-DF2": {"core_hours": 212.83}, "optB88-vdW": {"core_hours": 277.12}, "HSE06-D3(BJ)": {"core_hours": 1.61, "card_hours": 0.17}, "ωB97M-V": {"core_hours": 3.89, "card_hours": 0.28}, "searches, and other runs": {"core_hours": 1046.93, "card_hours": 0.28}}}